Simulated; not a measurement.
{"formula": "Gd2W3O12", "space_group": "Pbcn", "property": "magnetic ground state among collinear orders", "method": {"name": "r²SCAN", "program": "dft", "known_error": "On compounds whose moments are Gd's in our tests, it told rightly whether a magnet has a net moment or is an antiferromagnet in 74 of 88, and gave a net moment to 14 of the 68 antiferromagnets. Its competing phases and elements may have used any of our builds. Put on one zero, their energies agreed within 0.13 meV per atom in nine of ten, but about one magnetic run in fifty ended in another state."}, "notes": ["The moments are spins alone, and a site's is that within a sphere whose radius is about 0.4 of its atom's shortest bond.", "The values with spin–orbit coupling rest on a further run, with no atom moved and the spins started along c. All the others leave it out.", "In a wide-gap oxide of Ti, V, Nb, Ta, Mo or W, the gap in r²SCAN is typically 0 to 15% below the measured edge of absorption, by our tests."], "caution": "Some of these results are doubtful; see the notes after them.", "values": {"magnetic_order": "antiferromagnetic", "kind_of_order_is_decided_in_this_method": false, "net_moment_μB_per_formula_unit": 0.0, "site_moments_μB": {"Gd": [6.86, -6.86]}, "with_spin_orbit": {"sizes_of_spin_moments_μB": {"Gd": 6.83}}, "without_it_on_the_same_k_points": {"sizes_of_spin_moments_μB": {"Gd": 6.86}}, "list_of_orders": [{"order": "the ground state's order (spins opposed in all of the Gd–Gd pairs at 5.61 Å, all at 6.11 Å and all at 6.32 Å)", "energy_meV_per_magnetic_atom": -0.2}, {"order": "spins opposed in all of the Gd–Gd pairs at 5.61 Å, all at 6.11 Å and none at 6.32 Å", "energy_meV_per_magnetic_atom": -0.2}, {"order": "spins opposed in half of the Gd–Gd pairs at 5.61 Å, all at 6.11 Å and half at 6.32 Å", "energy_meV_per_magnetic_atom": -0.2}, {"order": "spins opposed in all of the Gd–Gd pairs at 5.61 Å, none at 6.11 Å and half at 6.32 Å", "energy_meV_per_magnetic_atom": -0.2}, {"order": "parallel spins", "energy_meV_per_magnetic_atom": 0}]}, "structure": {"cell": {"a": 14.23, "b": 10.165, "c": 10.266}, "sites": [["Gd", "8d", 0.1178, 0.2508, 0.0312], ["W", "4c", 0, 0.5254, 0.25], ["W", "8d", 0.1425, 0.1095, 0.3853], ["O", "8d", 0.0342, 0.1807, 0.433], ["O", "8d", 0.0614, 0.3741, 0.8628], ["O", "8d", 0.0816, 0.4241, 0.1661], ["O", "8d", 0.1386, 0.0628, 0.9128], ["O", "8d", 0.1607, 0.1401, 0.2169], ["O", "8d", 0.2351, 0.1801, 0.4778]], "relaxed_in": "r²SCAN", "starting_structure": "a calculated one from the Alexandria database"}, "ground_state": {"method": "r²SCAN", "program": "dft", "energy_above_hull_meV_per_atom": 32}, "notes_on_the_results": {"notes": ["By their coarse meshes of k-points, the list's energies can be several meV off.", "The lowest orders that were compared lie within 1 meV per magnetic atom of each other, so in this method the crystal would order only below about 10 K, if at all, unless other pairs of spins couple more strongly.", "The crystal lies 32 meV per atom above another structure of this formula, one from the Materials Project in space group C2/c.", "The magnetic order is undecided, since the lowest states are too close to rank with confidence. One of them has a net moment of 3.5 μB per formula unit, and the values are for another. Spins are opposed in all of the Gd–Gd pairs at 5.61 Å and in all at 6.11 Å. The spins form alternating (011) layers, 3.6 Å apart.", "This is the lowest state found from 30 collinear starts. The list's distances and energies, per Gd, are from rougher runs with fewer k-points, on the structure relaxed from parallel spins. With the full k-points, and relaxed only where that promised a gain, this state lies 0.2 meV per Gd below parallel spins. Relaxing this order promised next to no gain, so its structure is the one to which the parallel start relaxed. In the rougher runs, an opposed order at −0.1 meV per Gd has a gap in r²SCAN that is 0.09 eV wider than parallel spins'. The list leaves out further states, from −0.2 up."]}}